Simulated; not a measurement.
{"formula": "BaAlGeF", "space_group": "P4/nmm", "property": "Seebeck coefficient against doping and temperature", "of": {"carriers": "holes"}, "method": {"name": "Boltzmann equation at a constant relaxation time, on r²SCAN's bands with spin–orbit coupling", "program": "The DFT code and BoltzTraP2 26.3.1", "known_error": "In our tests on six undoped semimetals at 300 K, it had the wrong sign in four, and missed the measured coefficients by 9 to 177 μV/K. In later tests with the DFT code on ScAs and WSi₂, whose bands overlap by over 1 eV, it had the right signs, and missed their small coefficients by up to 7 μV/K. Our only test on a doped crystal whose bands overlap by over 0.1 eV in r²SCAN was Cu₃SbSe₄, which is really a semiconductor, and there it missed measured coefficients by up to 340 μV/K."}, "notes": ["BoltzTraP2 interpolated the bands from 528 k-points that symmetry leaves distinct, and misses further points near the edges by about 2 meV.", "Each mass is that of one parabolic band with as many holes and the same conductivity or Seebeck coefficient. Those are of the holes alone, and count the undoped crystal's own among them.", "While one sign of carrier conducts, the coefficient depends on how the relaxation time changes with energy, and not on its length. The second set of values has scattering in proportion to the density of states, which in doped crystals missed measurements by more, nearly always falling short, and sometimes had the wrong sign. Among undoped semimetals it had the measured sign in CoSi, NbP, NbAs, TaAs and ScAs, but on r²SCAN's bands not in Fe₂VAl.", "Doping only moves the Fermi level in the static crystal's bands, which is crude at 10²¹ per cm³. Phonon drag and polarons are left out, and whether the crystal can be so doped or so heated isn't calculated."], "caution": "Some of these results are doubtful; see the notes after them.", "structure": {"origin_choice": 2, "cell": {"a": 4.227, "c": 9.894}, "sites": [["Ba", "2c", 0.25, 0.25, 0.3418], ["Al", "2a", 0.75, 0.25, 0], ["Ge", "2c", 0.25, 0.25, 0.8452], ["F", "2b", 0.75, 0.25, 0.5]], "relaxed_in": "r²SCAN", "starting_structure": "a calculated one from the Materials Project"}, "values": {"net_doping_per_cm3": [1e+18, 1e+19, 1e+20, 1e+21], "seebeck_coefficient_microvolt_per_K": {"300 K": [19, 20, 27, 11], "600 K": [33, 34, 40, 36], "900 K": [34, 35, 41, 47]}, "seebeck_coefficient_with_scattering_by_density_of_states_microvolt_per_K": {"300 K": [-20, -18, 0, 15], "600 K": [-40, -39, -24, 34], "900 K": [-43, -43, -34, 28]}, "seebeck_coefficient_by_axis_microvolt_per_K": {"a": {"300 K": [19, 20, 27, 11], "600 K": [33, 34, 40, 36], "900 K": [34, 35, 41, 47]}, "c": {"300 K": [13, 13, 17, 45], "600 K": [38, 39, 47, 36], "900 K": [41, 42, 51, 57]}}, "conductivity_over_relaxation_time_1e18_per_ohm_m_s": {"300 K": [39, 39, 41, 77], "600 K": [43, 44, 46, 78], "900 K": [48, 48, 50, 77]}, "conductivity_over_relaxation_time_by_axis_1e18_per_ohm_m_s": {"a": {"300 K": [58, 58, 61, 120], "600 K": [65, 65, 69, 120], "900 K": [71, 71, 74, 120]}, "c": {"300 K": [0.29, 0.29, 0.3, 0.87], "600 K": [0.32, 0.32, 0.34, 0.72], "900 K": [0.36, 0.37, 0.38, 0.66]}}, "undoped_seebeck_coefficient_microvolt_per_K": {"300 K": 19, "600 K": 33, "900 K": 34}, "undoped_seebeck_coefficient_with_scattering_by_density_of_states_microvolt_per_K": {"300 K": -20, "600 K": -40, "900 K": -43}, "undoped_seebeck_coefficient_by_axis_microvolt_per_K": {"a": {"300 K": 19, "600 K": 33, "900 K": 34}, "c": {"300 K": 13, "600 K": 38, "900 K": 41}}, "undoped_conductivity_over_relaxation_time_1e18_per_ohm_m_s": {"300 K": 39, "600 K": 43, "900 K": 48}, "undoped_conductivity_over_relaxation_time_by_axis_1e18_per_ohm_m_s": {"a": {"300 K": 58, "600 K": 65, "900 K": 71}, "c": {"300 K": 0.29, "600 K": 0.32, "900 K": 0.36}}, "undoped_carriers_of_each_sign_per_cm3": {"300 K": 1.2e+20, "600 K": 1.9e+20, "900 K": 2.5e+20}, "fermi_level_below_the_valence_band_top_eV": {"300 K": [0.03, 0.03, 0.05, 0.2], "600 K": [0.02, 0.02, 0.04, 0.2], "900 K": [0.0, 0.0, 0.03, 0.2]}, "conductivity_mass_in_electron_masses": {"300 K": [0.23, 0.23, 0.23, 0.36], "600 K": [0.27, 0.27, 0.27, 0.38], "900 K": [0.31, 0.31, 0.32, 0.4]}, "seebeck_mass_in_electron_masses": {"300 K": [1.7, 1.7, 1.6, 0.42], "600 K": [1.3, 1.3, 1.3, 0.78], "900 K": [1.1, 1.1, 1.1, 0.79]}, "highest_power_factor_over_relaxation_time_1e10_W_per_m_K2_s": {"300 K": 8.7, "600 K": 13, "900 K": 18}, "doping_at_that_power_factor_per_cm3": {"300 K": 4e+20, "600 K": 5e+20, "900 K": 7e+20}, "seebeck_coefficient_at_that_power_factor_microvolt_per_K": {"300 K": 40, "600 K": 47, "900 K": 51}, "overlap_of_these_bands_eV": 0.11}, "ground_state": {"method": "r²SCAN", "program": "dft", "energy_above_hull_meV_per_atom": 0, "magnetic_order": "none"}, "notes_on_the_results": {"notes": ["The undoped crystal's own electrons and holes change the coefficient by 10 μV/K or more up to 10²⁰ per cm³ at 300 K, up to 10²¹ at 600 K and up to 10²¹ at 900 K, and the second set's often at heavier doping and lower temperature too. Those values hang on the overlap, and on giving electrons and holes the same relaxation time. r²SCAN can close a real gap. HSE06 gives these bands no gap.", "The bands have an overlap of 0.11 eV, against an overlap of 0.17 eV without spin–orbit coupling. A narrow gap or an overlap can change much with the method, and these results with it.", "Within 0.3 eV of their top, the valence bands have maxima at a point near k = (0.12, 0, 0.28) (4 valleys) and at Γ (one valley, 0.04 eV lower). Here k is in the reciprocal axes of the conventional cell. Valleys with a barrier of under 15 meV between them count as one.", "If the real crystal has a gap, even HSE06 may leave it too narrow or closed, since the structure was relaxed without one, which can move the bonds that set it.", "The undoped values hang on the overlap, and the coefficient above all on the assumption that electrons and holes have the same relaxation time. At 300, 600 and 900 K the two sets disagree even in its sign, so the bands alone don't settle it.", "The values without an axis are for grains of all orientations side by side. It can conduct under 5% as well along c as it does at best, so the coefficient there is of little use, and a few carriers of the other sign can set it.", "The highest power factor is sought among the dopings of 10¹⁷ to 10²¹ per cm³ that give the coefficient the carriers' own sign, and leave the Fermi level within 0.5 eV of the overlap. At 300, 600 and 900 K its coefficient is under 100 μV/K in size, so the carriers' own conduction of heat would leave a poor thermoelectric.", "The remaining notes are on the crystal's structure and ground state.", "The ground state's bands, in r²SCAN, touch or overlap only slightly, and that functional can close a real gap."]}, "run_times": {"this_property": ["r²SCAN+SOC single point with band energies, 4 runs (8 atoms, 294 k-points): from 11 s (bands at 40 k-points) to 32 s (bands at 258 k-points) on 16 vCPUs (AMD EPYC), summing to 79 s.", "BoltzTraP2, band interpolation and Boltzmann transport (8 atoms, 6 bands, 528 irreducible k-points): 20 s on 4 vCPUs (AMD EPYC).", "BoltzTraP2, band interpolation and search for valleys (8 atoms, 6 bands, 528 irreducible k-points): 20 s on 4 vCPUs (AMD EPYC).", "Together these used 24 vCPU-minutes."]}}